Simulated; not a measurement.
{"formula": "Zn3BeSe4", "space_group": "I-42m", "property": "shifts of the vibrations at Γ with pressure", "method": {"name": "harmonic modes at Γ, from force constants by perturbation theory in r²SCAN, in cells with 2% less and more volume, with the shape and atoms relaxed", "program": "The DFT code, with our own scripts for the modes and their slopes", "known_error": "In our tests on 14 insulators without moments, half of 62 measured slopes, all under 10 cm⁻¹ per GPa, were met within 0.4, and nine in ten within 1.1."}, "notes": ["A Grüneisen parameter is −d ln ν/d ln V, and a slope is that times the frequency over the bulk modulus, both at zero pressure and 0 K.", "In our tests, two codes' Grüneisen parameters differed by up to 0.15 for lines above 170 cm⁻¹, and mostly by up to 0.4 for those from 90 to 150, and none under 90 was compared. For a line near 90 cm⁻¹ that pressure softens fast, they were −5.9 and −4.4.", "Polar modes are taken at their transverse frequencies.", "The remaining notes are on the crystal's structure and ground state.", "The gap in r²SCAN is typically 20 to 30% too narrow, by our tests."], "values": {"highest_mode_slope_cm-1_per_GPa": 11.4, "highest_mode_gruneisen_parameter": 1.68, "least_gruneisen_parameter_of_modes_from_50_cm-1": -0.8, "modes": [{"frequency_cm-1": 81, "symmetry": "E", "allowed_in": "Raman and infrared", "gruneisen_parameter": -0.8, "slope_cm-1_per_GPa": -0.9, "kinetic_energy_and_motion": "Zn 58%, Se 41%"}, {"frequency_cm-1": 90, "symmetry": "B1", "allowed_in": "Raman", "gruneisen_parameter": 0.2, "slope_cm-1_per_GPa": 0.3, "kinetic_energy_and_motion": "Zn 69%, Se 31%"}, {"frequency_cm-1": 111, "symmetry": "B2", "allowed_in": "Raman and infrared", "gruneisen_parameter": 0.1, "slope_cm-1_per_GPa": 0.1, "kinetic_energy_and_motion": "Zn 56%, Se 40%"}, {"frequency_cm-1": 116, "symmetry": "E", "allowed_in": "Raman and infrared", "gruneisen_parameter": -0.1, "slope_cm-1_per_GPa": -0.1, "kinetic_energy_and_motion": "Zn 50%, Se 48%"}, {"frequency_cm-1": 184, "symmetry": "A1", "allowed_in": "Raman", "gruneisen_parameter": 1.3, "slope_cm-1_per_GPa": 3.5, "kinetic_energy_and_motion": "Se 100%"}, {"frequency_cm-1": 186, "symmetry": "A2", "allowed_in": "neither Raman nor infrared", "gruneisen_parameter": 1.26, "slope_cm-1_per_GPa": 3.4, "kinetic_energy_and_motion": "Se 100%"}, {"frequency_cm-1": 196, "symmetry": "E", "allowed_in": "Raman and infrared", "gruneisen_parameter": 1.48, "slope_cm-1_per_GPa": 4.2, "kinetic_energy_and_motion": "Zn 73%, Se 27%"}, {"frequency_cm-1": 202, "symmetry": "A1", "allowed_in": "Raman", "gruneisen_parameter": 1.26, "slope_cm-1_per_GPa": 3.7, "kinetic_energy_and_motion": "Se 100%"}, {"frequency_cm-1": 208, "symmetry": "B2", "allowed_in": "Raman and infrared", "gruneisen_parameter": 1.62, "slope_cm-1_per_GPa": 4.9, "kinetic_energy_and_motion": "Se 52%, Zn 48%"}, {"frequency_cm-1": 213, "symmetry": "E", "allowed_in": "Raman and infrared", "gruneisen_parameter": 1.92, "slope_cm-1_per_GPa": 5.9, "kinetic_energy_and_motion": "Se 60%, Zn 40%"}, {"frequency_cm-1": 213, "symmetry": "B2", "allowed_in": "Raman and infrared", "gruneisen_parameter": 1.45, "slope_cm-1_per_GPa": 4.5, "kinetic_energy_and_motion": "Zn 57%, Se 43%"}, {"frequency_cm-1": 214, "symmetry": "E", "allowed_in": "Raman and infrared", "gruneisen_parameter": 1.77, "slope_cm-1_per_GPa": 5.5, "kinetic_energy_and_motion": "Se 59%, Zn 41%"}, {"frequency_cm-1": 237, "symmetry": "B1", "allowed_in": "Raman", "gruneisen_parameter": 1.71, "slope_cm-1_per_GPa": 5.9, "kinetic_energy_and_motion": "Se 69%, Zn 31%"}, {"frequency_cm-1": 449, "symmetry": "E", "allowed_in": "Raman and infrared", "gruneisen_parameter": 1.77, "slope_cm-1_per_GPa": 11.5, "kinetic_energy_and_motion": "Be 95%; stretches Be–Se"}, {"frequency_cm-1": 467, "symmetry": "B2", "allowed_in": "Raman and infrared", "gruneisen_parameter": 1.68, "slope_cm-1_per_GPa": 11.4, "kinetic_energy_and_motion": "Be 94%; stretches Be–Se"}], "bulk_modulus_GPa": 69, "percent_change_of_axes_for_1_percent_of_volume": {"a": 0.33, "c": 0.33}}, "structure": {"cell": {"a": 5.542, "c": 11.049}, "sites": [["Zn", "2a", 0, 0, 0], ["Zn", "4d", 0, 0.5, 0.25], ["Be", "2b", 0, 0, 0.5], ["Se", "8i", 0.2342, 0.2342, 0.3815]], "relaxed_in": "r²SCAN", "starting_structure": "a calculated one from the Alexandria database"}, "ground_state": {"method": "r²SCAN", "program": "dft", "energy_above_hull_meV_per_atom": 10, "magnetic_order": "none"}, "notes_on_the_results": {"notes": ["A separate calculation of its harmonic spectrum, by frozen waves, found no imaginary mode at its own wavevectors."]}, "run_times": {"this_property": ["r²SCAN relaxation in a fixed cell, 5 runs (8 atoms, 245 k-points): from 15 s (1 step) to 21 s (2 steps) on 4 vCPUs (AMD EPYC), summing to 90 s.", "r²SCAN DFPT Γ-point phonons with their ground state, 3 runs (8 atoms, 5×5×5 k-mesh): 20 to 25 s each on 16 vCPUs (Intel Xeon), summing to 66 s.", "Together these used 24 vCPU-minutes."]}}